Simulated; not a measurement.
{"material": "amorphous Zr₈₉Ta₁₁ oxide", "nominal_atomic_percent": {"O": 67.27, "Ta": 3.6, "Zr": 29.13}, "how_its_cells_were_made": "The learned potential PET-MAD-S 1.6 cooled 6 melts of about 100 atoms (starting temperature 3400 to 3900 K) at 75 to 750 K/ps, with its pressure corrected to DFT's, to 45% of their starting temperature, and then to 300 K in a few ps. VASP, in r²SCAN+rVV10 without spin, then relaxed each glass's atoms and volume at 0 K. Springs kept the hot anions from pairing. So fast a quench leaves more disorder than a real glass has, and the composition may really crystallise or unmix.", "cell": "Number 6 of 6. One cell's values scatter about the glass's.", "atoms_in_the_cell": {"O": 68, "Ta": 4, "Zr": 29}, "structure": {"method": "A learned potential's quench, last relaxed in r²SCAN+rVV10 by our DFT code.", "cubic_cell_side_angstrom": 10.883, "positions_angstrom": {"O": [[7.76, 3.78, 6.68], [0.78, 8.05, 3.05], [7.91, 5.16, 0.35], [1.15, 2.98, 2.9], [6.64, 10.12, 8.82], [0.99, 5.19, 4.87], [8.95, 10.11, 2.8], [9.33, 3.54, 1.89], [0.2, 10.18, 4.09], [8.48, 4.06, 4.24], [7.24, 1.63, 3.18], [8.08, 1.41, 5.73], [9.96, 1.61, 3.77], [7.48, 8.31, 10.48], [2.81, 2.93, 4.88], [10.75, 5.78, 0.03], [5.05, 1.95, 4.16], [10.19, 6.43, 6.64], [10.68, 1.74, 8.43], [5.64, 2.1, 6.63], [5.95, 8.24, 6.81], [3.96, 9.61, 9.96], [4.16, 10.46, 4.4], [4.92, 7.11, 9.2], [2.69, 4.3, 10.36], [7.62, 1.67, 8.29], [2.08, 7.21, 9.5], [7.5, 6.37, 5.9], [4.23, 4.45, 7.56], [6.23, 4.25, 2.96], [1.3, 9.14, 0.72], [5.56, 2.1, 9.82], [10.57, 0.46, 1.24], [6.15, 9.03, 2.93], [6.62, 5.37, 8.09], [9.95, 5.81, 3.14], [5.24, 7.1, 4.61], [6.96, 10.24, 4.98], [1.16, 0.01, 9.67], [2.41, 2.01, 7.27], [1.67, 5.37, 7.72], [9.12, 10.61, 9.79], [10.48, 0.48, 6.36], [5.31, 4.48, 5.26], [10.8, 3.14, 5.86], [4.66, 10.69, 7.08], [2.06, 0.25, 5.46], [9.76, 8.39, 1.08], [3.5, 7.1, 7.16], [10.62, 8.28, 8.77], [1.42, 8.01, 5.51], [7.24, 10.83, 1.12], [2.24, 9.38, 7.65], [1.88, 10.79, 2.57], [8.35, 6.86, 8.7], [8.63, 2.0, 10.83], [5.88, 6.94, 1.03], [5.21, 4.56, 10.0], [3.56, 5.65, 2.87], [0.25, 2.76, 10.77], [8.46, 9.83, 6.98], [9.15, 8.4, 4.86], [9.34, 4.19, 8.55], [4.52, 0.21, 1.51], [3.37, 8.57, 2.61], [3.0, 1.51, 10.55], [4.19, 3.03, 1.73], [7.65, 7.11, 2.98]], "Ta": [[10.59, 1.06, 10.23], [10.87, 9.58, 2.18], [8.58, 5.61, 7.3], [4.0, 3.04, 10.81]], "Zr": [[4.75, 7.22, 2.65], [7.02, 8.18, 4.86], [9.2, 10.55, 4.99], [5.66, 0.18, 3.05], [10.7, 7.02, 4.55], [4.16, 3.94, 3.52], [6.84, 3.05, 4.81], [2.94, 10.52, 0.43], [10.52, 3.94, 3.76], [9.72, 4.15, 10.67], [8.79, 1.43, 2.01], [1.1, 1.29, 3.88], [7.69, 8.7, 1.56], [6.7, 0.14, 6.95], [1.28, 0.38, 7.53], [7.93, 5.15, 2.47], [5.29, 6.18, 6.49], [1.73, 3.92, 6.37], [3.42, 5.64, 9.07], [6.61, 6.39, 10.11], [4.28, 8.9, 8.12], [3.91, 1.23, 5.73], [1.32, 7.46, 7.48], [0.42, 7.62, 10.57], [6.03, 3.4, 8.18], [2.37, 9.34, 4.16], [7.1, 0.73, 10.13], [8.57, 8.96, 8.76], [9.3, 2.34, 7.1]]}}, "density": {"method": "The volume that VASP's r²SCAN+rVV10 gave after the learned potential's quench.", "known_error": "It was 4% from the measured density (root mean square) in 45 oxide glasses and dense films.", "g_per_cm3": 5.74}, "thermal_conductivity": {"method": "Calculated by the harmonic theory of Allen and Feldman, in r²SCAN+rVV10 without spin, by our plane-wave PAW DFT code. That relaxed the cell's atoms again at its volume, to 0.003 eV/Å, and found its force constants by perturbation theory, at 500 eV and Γ. They were interpolated to 4×4×4 wavevectors, with the long-ranged forces of the Born charges. A mode's diffusivity sums its couplings to the others by the heat flux, and we gave that sum's delta function a Gaussian's standard deviation of 1.1 meV, which is four spacings of the lower half of the modes. The modes have Bose–Einstein statistics, and the structure is frozen at every temperature. Anharmonicity, the long free paths of sound waves, any electrons' heat and a film's interfaces are left out.", "known_error": "It usually reads low, and it failed its check on films. For about 55 bulk oxide glasses at room temperature, it gave a median 0.8 of the measured value, and 0.65 to 1.1 for eight in ten. About a quarter of those were measured as diffusivities, which we multiplied by our own heat capacities. For 19 oxide and nitride films the median was 0.8 too, but that range was 0.5 to 1.6, and it predicted the changes between one laboratory's films no better than assuming none. In–Zn and In–Ga–Zn oxides read 0.45 to 0.75, and no oxide of Hf or Zr could be checked. Other temperatures are nearly unchecked, and the cold values can be much lower still, as Si₃N₄'s was at 100 K.", "at_300_k_w_per_m_k": 0.962, "along_x_y_and_z_at_300_k_w_per_m_k": [0.886, 1.03, 0.965], "by_temperature_w_per_m_k": {"100 K": 0.446, "150 K": 0.645, "200 K": 0.789, "250 K": 0.89, "300 K": 0.962, "400 K": 1.05, "500 K": 1.1, "600 K": 1.13}}, "dielectric_response": {"method": "Perturbation theory in r²SCAN+rVV10 by our DFT code, on a shifted 2×2×2 mesh, with the ions' part from the harmonic modes at Γ. One soft mode can dominate that part in a cell.", "known_error": "These weren't themselves checked against measurements. In 356 oxide cells both constants were a median 2% above those of a method in VASP, whose static constant erred by about 25% against measured oxides. That one was 1.6 to 1.8 times too high for five of nine films with much La or Zr, and only 0.4 to 0.6 of the four highest measured constants, those of Nb₂O₅, SrTa₂O₆, LaLuO₃ and a bismuth borate.", "electronic_dielectric_constant": 4.61, "static_dielectric_constant": 23.1, "mean_born_charges_e": {"O": -2.54, "Ta": 5.81, "Zr": 5.16}}, "notes_on_the_results": {"remarks": ["1 of the 6 melts showed Bragg peaks at first, and ended amorphous only when cooled again, faster."]}, "run_times": ["r²SCAN+rVV10 relaxation, perturbation theory with a field and Allen–Feldman sums in our DFT code (101 atoms): 638 s on 16 vCPUs (AMD EPYC)."]}